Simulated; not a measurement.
{"formula": "LaNiAuGe2", "space_group": "I-4m2", "property": "electric field gradients and quadrupole couplings", "method": {"name": "r²SCAN", "program": "our DFT code", "known_error": "These runs use's own PAW data, which differ from the ground state's."}, "notes": ["The gradients are for atoms at rest. Vzz is the tensor's principal value of largest size. A coupling is the size of eQVzz/h, for the isotope's tabulated quadrupole moment Q (Stone, IAEA, INDC(NDS)-0833, 2021).", "Spin–orbit coupling is left out, which can move the gradients at and beside Au. In our tests it moved some heavy elements' by next to nothing, and Bi's in Bi₂Se₃ by over half."], "caution": "Some of these results are doubtful; see the notes after them.", "structure": {"cell": {"a": 4.319, "c": 10.251}, "sites": [["La", "2a", 0, 0, 0], ["Ni", "2c", 0, 0.5, 0.25], ["Au", "2d", 0, 0.5, 0.75], ["Ge", "4e", 0, 0, 0.3765]], "relaxed_in": "r²SCAN", "starting_structure": "a guess, made by putting other elements into a known structure and scaling its cell"}, "values": {"sites": {"La": {"Vzz_1e21_V_per_m2": -0.01}, "Ni": {"Vzz_1e21_V_per_m2": 0.85, "asymmetry": 0.0, "isotope": "61Ni", "quadrupole_coupling_size_MHz": 3.34, "highest_NQR_line_MHz": 1.67}, "Au": {"Vzz_1e21_V_per_m2": -1.2, "asymmetry": 0.0, "Vzz_axis": "along c", "isotope": "197Au", "quadrupole_coupling_size_MHz": 15.9, "highest_NQR_line_MHz": 7.94}, "Ge": {"Vzz_1e21_V_per_m2": 6.72, "asymmetry": 0.7, "isotope": "73Ge", "quadrupole_coupling_size_MHz": 31.8, "highest_NQR_line_MHz": 5.09}}}, "ground_state": {"method": "r²SCAN", "program": "our DFT code", "energy_above_hull_meV_per_atom": 101, "magnetic_order": "none"}, "notes_on_the_results": {"notes": ["At Au, a coarser mesh of k-points changes the gradient by 6%.", "By Löwdin's projections in our DFT code, Au's d orbitals hold 9.55 electrons, and dxy + dx²−y² − (dxz + dyz)/2 − dz² is +0.02, with z along the axis of Vzz. These counts move charge from anions to cations, so they compare only between sites with like neighbours, and to about 0.03 electron. A positive imbalance makes Vzz more positive, but uneven p orbitals, which aren't counted, often outweigh it.", "The gradient at Au is less sure than the known error says. Those of linear gold(I) were 11 to 38% too small, and those of square-planar gold(III) up to 1.9 mm/s off, most of all where the measured one is near zero.", "The gradient at Ni is less sure than the known error says. In our repeats of gradients over 0.3 × 10²¹ V/m² that passed our other checks, our DFT code's and VASP's sizes differed by over a quarter at 17 of 48 sites of Ni, against 4% of the sites of most other elements.", "At La, Ni and Ge, a coarser mesh of k-points may change the gradient by up to a quarter, or by 0.04 × 10²¹ V/m² where it is small.", "At La the asymmetry comes out as 0.00, and 139La's coupling and highest NQR line as 0.025 and 0.005 MHz. Only Vzz is given as a value, and it shows only that the gradient is near zero, since in a metal so small a one may be mostly the k-mesh's noise.", "The remaining notes are on the crystal's structure and ground state.", "The crystal lies 101 meV per atom above another structure of this formula, one built by analogy with a form of LaNiCuGe₂, in space group P4/nmm."]}, "run_times": {"this_property": ["Our DFT code, r²SCAN single point with electric field gradients (5 atoms, 4,096 k-points): 2.4 min on 4 vCPUs (Intel Xeon).", "Our DFT code, r²SCAN single point with electric field gradients on a coarser k-mesh as a check (5 atoms, 2,025 k-points): 18 s on 4 vCPUs (Intel Xeon).", "Our DFT code, r²SCAN single point (5 atoms, 972 k-points): 61 s on 4 vCPUs (Intel Xeon).", "Together these used 15 vCPU-minutes."]}}